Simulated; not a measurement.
{"series": "Capture at the levels of F_As in zinc-blende GaAs", "what_changes": "the charge", "about": "These values are gathered from the members' own records, and the series may have further members that aren't given here. A pair of members is compared in the methods that have both. The methods disagree on it if two put it in opposite orders, each by more than any stated margin, and it's otherwise too close to tell if one is within that margin. Signs are counted likewise. A percentage is null where the mean size is within the margin. Agreement between methods doesn't show that they're right.", "quantities": [{"quantity": "the level above the valence band, in eV", "methods_and_checks": ["DFT, in supercells of 120 to 224 sites, with the screened hybrid HSE06, r²SCAN with 1/ε∞ of exact exchange (DD-r²SCAN), the middle-range hybrid HISS and plain r²SCAN. Each has its own band edges and its own curves, along the line between the two charges' minima. A small v is a vacancy. HSE06's levels passed their lab check, missing 55 measured ones, mostly in Si, Ge and GaN, by 0.13 eV on average (10% of the gap), while HISS's and r²SCAN's failed it. HSE06's differences within a host missed by 0.14 eV, nearly their own mean size, its only three in oxides were about 0.4 eV too shallow, and no gate oxide or silicon nitride was checked."], "members": [{"member": "(+2/+1)", "note": "+1 is never the stable charge. Its own record has further notes.", "HSE06": 0.79, "DD-r²SCAN": 0.71, "HISS": 0.99, "r²SCAN": 0.5}, {"member": "(+1/0)", "note": "+1 is never the stable charge. Its own record has further notes. In F_As(0), F has left its site.", "HSE06": 0.29, "DD-r²SCAN": 0.33, "HISS": 0.61, "r²SCAN": 0.09}], "agreement": {"margin": 0.03, "all methods": {"on_each_member's_sign": {"disagree": 0}, "on_each_pair's_order": {"disagree": 0}}, "DD-r²SCAN against HSE06": {"on_each_member's_sign": {"disagree": 0}, "on_each_pair's_order": {"disagree": 0}, "mean_difference": -0.02, "mean_absolute_difference_as_percent_of_the_mean_size": 11.1, "mean_absolute_difference_in_changes_between_members_as_percent_of_their_mean_size": 24.0}, "HISS against HSE06": {"on_each_member's_sign": {"disagree": 0}, "on_each_pair's_order": {"disagree": 0}, "mean_difference": 0.26, "mean_absolute_difference_as_percent_of_the_mean_size": 48.1, "mean_absolute_difference_in_changes_between_members_as_percent_of_their_mean_size": 24.0}, "r²SCAN against HSE06": {"on_each_member's_sign": {"disagree": 0}, "on_each_pair's_order": {"disagree": 0}, "mean_difference": -0.245, "mean_absolute_difference_as_percent_of_the_mean_size": 45.4, "mean_absolute_difference_in_changes_between_members_as_percent_of_their_mean_size": 18.0}}}, {"quantity": "the mean of the two charges' relaxation energies, in eV", "methods_and_checks": ["DFT, in supercells of 120 to 224 sites, with the screened hybrid HSE06, r²SCAN with 1/ε∞ of exact exchange (DD-r²SCAN), the middle-range hybrid HISS and plain r²SCAN. Each has its own band edges and its own curves, along the line between the two charges' minima. A small v is a vacancy. These missed their lab check: 20 in HSE06, mostly in GaN, were too large by 0.17 eV on average (53% of their mean), as an offset and not a factor, though changes within a host were good to 28%."], "members": [{"member": "(+2/+1)", "note": "+1 is never the stable charge. Its own record has further notes."}, {"member": "(+1/0)", "note": "+1 is never the stable charge. Its own record has further notes. In F_As(0), F has left its site. HSE06's, DD-r²SCAN's, HISS's and r²SCAN's rest on an extended curve."}]}, {"quantity": "the classical barrier to capturing an electron, in eV, where the level is in the gap and the curves give one under 2.5", "methods_and_checks": ["DFT, in supercells of 120 to 224 sites, with the screened hybrid HSE06, r²SCAN with 1/ε∞ of exact exchange (DD-r²SCAN), the middle-range hybrid HISS and plain r²SCAN. Each has its own band edges and its own curves, along the line between the two charges' minima. A small v is a vacancy. These missed their lab check: half of 16 in HSE06 were 0.12 to 2.3 eV where the measured activation energy is under 0.09, so a high one doesn't show that the real capture is slow."], "members": [{"member": "(+2/+1)", "note": "+1 is never the stable charge. Its own record has further notes. HSE06's is not found, as the level stops moving.", "r²SCAN": 0.06}, {"member": "(+1/0)", "note": "+1 is never the stable charge. Its own record has further notes. In F_As(0), F has left its site.", "HSE06": 0.06, "DD-r²SCAN": 0.06, "r²SCAN": 0.01}]}, {"quantity": "the classical barrier to capturing a hole, in eV, where the level is in the gap and the curves give one under 2.5", "methods_and_checks": ["DFT, in supercells of 120 to 224 sites, with the screened hybrid HSE06, r²SCAN with 1/ε∞ of exact exchange (DD-r²SCAN), the middle-range hybrid HISS and plain r²SCAN. Each has its own band edges and its own curves, along the line between the two charges' minima. A small v is a vacancy. These missed their lab check: half of 16 in HSE06 were 0.12 to 2.3 eV where the measured activation energy is under 0.09, so a high one doesn't show that the real capture is slow."], "members": [{"member": "(+2/+1)", "note": "+1 is never the stable charge. Its own record has further notes. HSE06's and DD-r²SCAN's rest on an extended curve.", "HSE06": 0.03, "DD-r²SCAN": 0.02, "HISS": 0.07, "r²SCAN": 0.0}, {"member": "(+1/0)", "note": "+1 is never the stable charge. Its own record has further notes. In F_As(0), F has left its site. HISS's rests on an extended curve.", "HISS": 0.07}]}]}